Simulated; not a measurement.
{"formula": "Rb4BiNp3Te8", "space_group": "R-3m", "property": "refractive index and optical absorption", "method": {"name": "r²SCAN+rVV10 by independent particles, moved to HSE06's gap, without excitons, local fields, phonons or spin–orbit coupling", "program": "dft", "known_error": "In our test on PbTe, whose gap spin–orbit coupling nearly closes, this method falsely made it a solar cell of 28% efficiency."}, "notes": ["In a magnet one shift for all transitions is crude, and those within an ion's own shell, which colour many such crystals, are missing. With Bi and Np, spin–orbit coupling could lower the edge by anything from almost nothing to about 1.2 eV, and no value from this spectrum is corrected for that. If p, d or f levels of Bi, Np and Te form a band edge, spin–orbit coupling mixes them, which can brighten a weak or forbidden transition, though not one that parity forbids, and can shrink the spread between polarisations. r²SCAN+rVV10 misplaces the f levels of Np, so the transitions from or to them are unreliable.", "Spin–orbit coupling, which is left out, splits a partly filled f shell, and may change the gap and this spectrum markedly.", "The onsets share the error of HSE06's gap. We have no test on such magnets, and in our tests on four magnetic dioxides of actinides HSE06 missed the measured gap by 0.3 eV on average.", "The remaining notes are on the crystal's structure and ground state.", "A partly filled 5f shell has several states in r²SCAN, and a calculation can end in one that is up to 0.1 eV per atom above the lowest, with another gap and another ranking of the magnetic orders.", "The ground state's moments on neptunium are the spins alone, without the orbital moments that spin–orbit coupling brings. The real moments on neptunium, and their order, may be quite different, or they may vanish.", "The ground state's two gaps alone don't show whether spin–orbit coupling has inverted the bands.", "With moments on an open 5f shell, the gap in r²SCAN+rVV10 was typically one to two thirds of HSE06's in our tests, both without spin–orbit coupling, which may narrow them.", "With spin–orbit coupling a gap in r²SCAN+rVV10 is usually too narrow, unless the bands are inverted, so it needn't be nearer the real one than the gap without.", "r²SCAN+rVV10 can choose the wrong magnetic order, or give one to a crystal that really has none."], "caution": "Some of these results are doubtful; see the notes after them.", "structure": {"cell": {"a": 9.214, "c": 25.284}, "sites": [["Rb", "3a", 0, 0, 0], ["Rb", "9e", 0.5, 0, 0], ["Bi", "3b", 0, 0, 0.5], ["Np", "9d", 0.5, 0, 0.5], ["Te", "6c", 0, 0, 0.2353], ["Te", "18h", 0.1668, 0.8332, 0.0979]], "relaxed_in": "r²SCAN+rVV10", "starting_structure": "a calculated one from the Alexandria database"}, "values": {"refractive_index_at_long_wavelengths": 2.62, "electronic_permittivity": 6.84, "refractive_index_at_589_nm": 3.06, "refractive_index_at_589_nm_by_polarisation": {"across c": 3.25, "along c": 2.66}, "birefringence_at_long_wavelengths": 0.29, "birefringence_at_589_nm": 0.649, "abbe_number": null, "onset_of_direct_absorption_at_1_per_μm_eV": 1.86, "onset_above_band_gap_eV": 0.07, "onset_of_direct_absorption_at_10_per_μm_eV": 2.48, "direct_absorption_at_589_nm_per_μm": 4.3, "efficiency_of_an_ideal_solar_cell_0.5_μm_thick_by_direct_absorption_percent": 24.6}, "ground_state": {"method": "r²SCAN+rVV10", "program": "dft", "energy_above_hull_meV_per_atom": 3, "magnetic_order": "ferrimagnetic", "kind_of_order_is_decided_in_this_method": false}, "notes_on_the_results": {"notes": ["Spin–orbit coupling takes much of r²SCAN+rVV10's gap, so this spectrum, which lacks it, may be far from the real one.", "Every transition is moved up by 0.68 eV, which makes the least direct gap 1.82 eV, as in HSE06. The band gap in HSE06 is 1.79 eV, and without phonons nothing is absorbed between the two. The calculated cell is nearly 4 copies of a smaller one, whose bands it folds together, so the least direct gap here may be an indirect gap of that smaller cell.", "The transition across r²SCAN+rVV10's least direct gap, at Γ in this cell's folded zone, is weak: its Kane energy 2|p|²/m is 0.85 eV, as a mean over polarisations (1.3 across c and 0.00 along c). The first transition at that point whose mean Kane energy is 1 eV or more lies 0.45 eV higher.", "Some polarisation reaches 1 per μm at 1.82 eV, and at 2.36 eV all of them do, a spread of 0.54 eV. By axis, it is first reached at 1.84 eV across c and 2.36 eV along c.", "Up to 9 eV, the mean ε₂, smoothed by 0.1 eV, has peaks of 3.2 at 2.7 eV, 11 at 4.1 eV and 6.8 at 6.4 eV.", "Light of 589 nm lies above the direct gap, so the index there is the real part of a complex one, which we haven't tested and which can change fast with the wavelength. The mean index rises by 0.1073 from 656 to 486 nm, for an Abbe number of 19.2, which doesn't count, since the crystal absorbs at or near those wavelengths.", "Sunlight (AM1.5G) offers 19.9 mA/cm² above the band gap of 1.79 eV, of which a film 500 nm thick on a mirror, with no reflection at its front, absorbs 18.0. With only the radiative loss of a perfect absorber with that gap, a film's efficiency would be 24.6%.", "The order of its spins splits polarisations that the given structure makes alike, so the spread of the onsets is unsure, and the birefringence may owe something to that order.", "The remaining notes are on the crystal's structure and ground state.", "The magnetic order is undecided, since the states that were compared may fill their orbitals differently."]}, "run_times": {"this_property": ["HSE06 single point with band energies, 2 runs (16 atoms, 16 k-points, bands at 3 k-points, spin-polarised): 8.2 to 20 min each on 32 vCPUs.", "PBEsol+U single point, 2 runs (16 atoms, 9 k-points, spin-polarised): 12 s to 3.5 min each on 4 vCPUs (AMD EPYC).", "PBEsol+U search for the lowest filling of the orbitals (16 atoms, 9 k-points, spin-polarised, light settings): 3.4 min on 4 vCPUs (AMD EPYC).", "r²SCAN+rVV10 single point with independent-particle optics, with its SCF unconverged (16 atoms, 4×4×4 k-mesh, 140 empty bands, spin-polarised): 5.8 min on 16 vCPUs (Intel Xeon).", "r²SCAN+rVV10 single point with independent-particle optics (16 atoms, 4×4×4 k-mesh, 140 empty bands, k·p interpolation between the k-points, spin-polarised): 16 min on 32 vCPUs (AMD EPYC).", "r²SCAN+rVV10 single point with independent-particle optics (16 atoms, 4×4×4 k-mesh, 1 k-point for the optics, 64 empty bands, spin-polarised): 15 min on 16 vCPUs (Intel Xeon).", "Together these used 29 vCPU-hours."]}}